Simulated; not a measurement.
{"material": "amorphous SiO₂/largely crystalline HfO₂ with an oxide layer of 75% Ca and 25% Sn", "family": "dipole layers between amorphous silica and largely crystalline hafnia", "design": {"dopant": "Sn", "codopant": "Ca", "share": 75}, "added_cations_1e14_per_cm2": {"Ca": 5.44, "Sn": 1.81}, "method": "Learned potentials made this structure. NEP89 quenched the two films, and PET-MAD relaxed them, and then, with every mass set to 25 u, melted the middle of the stack at 5000 K, held it at 3200 K for 4.5 ps, cooled it to 1400 K in 9 ps and then to 100 K, and relaxed it. r²SCAN at 500 eV (PAW, Γ point, dipole correction) then relaxed it for up to 12 steps, towards 0.12 eV/Å. Atoms tagged 0 stayed where the potentials put them, and those tagged 2 moved as one body. The undoped stacks' and crystalline oxides' values were calculated beforehand in the DFT code, with the same PAW files. A threshold shift is the vacuum step of a blank, which is the same stack with a layer of HfO₂, less this stack's.", "check_against_measurements": "This method missed its check: for six elements, differences between mean shifts were 0.32 V off, where 0.25 was allowed and predicting no change gives 0.44. That supports a large change's direction, and not its size. The other quantities are unchecked. No measured shift was compared for Ca. No measured shift was compared for Sn.", "limits": "There is no silicon channel, gate metal or fixed charge, and the layer was put at the interface by hand. The potentials have no explicit long-range electrostatics. PET-MAD's energies favour large dipoles more than r²SCAN's do, so it probably exaggerates differences between layers. The slab's free faces can set its gap. The melt's height is fixed by an assumed volume for each oxide, which the added thickness mostly repeats.", "note": "This is one small glass. Its step scatters from glass to glass by 0.6 to 1.2 V, depending on the layer, so only the mean of many is a prediction. A state's shares are as the DFT code divides it among the atoms, and another division would give other shares.", "zero_of_the_shifts": "The blank only adds HfO₂ to HfO₂, which should shift nothing, yet its vacuum step lies 0.26 ± 0.05 V from that of the stack with no layer, for an unknown cause. So the zero of these shifts is unsure by about that much, and those from the blank were mostly more negative than the measured ones.", "threshold_shift_of_all_cells_V": {"mean": -0.666, "standard_error": 0.08, "cells": 123, "mean_from_the_stack_with_no_layer": -0.394}, "r2SCAN": {"vacuum_step_hafnia_less_silica_eV": -0.606, "slab_gap_eV": 3.558, "highest_filled_state_shares": {"Si": 0.0, "O": 0.95, "Hf": 0.04, "Ca": 0.0, "Sn": 0.0}, "lowest_empty_state_shares": {"Si": 0.07, "O": 0.6, "Hf": 0.03, "Ca": 0.14, "Sn": 0.17}, "threshold_shift_V": -0.938, "largest_force_left_eV_per_angstrom": 0.109, "dopants": {"Ca": {"effective_coordination_number": 4.2, "oxygen_bond_angstrom": 2.301, "share_of_its_oxygens_on_Si": 0.35, "share_of_its_oxygens_on_Hf": 0.55}, "Sn": {"effective_coordination_number": 5.4, "oxygen_bond_angstrom": 2.043, "share_of_its_oxygens_on_Si": 0.33, "share_of_its_oxygens_on_Hf": 0.44}}, "Si_O_Si_bridges": 45, "oxygens_on_one_Si": 6, "O_O_bonds": 0}, "structure_from_the_learned_potentials": {"cell_angstrom": [10.5, 10.5, 29.0], "elements": "Si O Si Si Si O O O O Si O O Si O O O O O Si O O Si O O Si Si O Si O Si O O O O Si O O Si O Si O O O Si Si O Si Si Si O Si O O O Si O O O O O O O O Si O O O O O Si O O Hf O Hf O O O O O O Hf O O O Hf Hf O Hf O O Hf Hf Hf O O Hf O Hf O O Hf Hf Hf O Hf O O O Hf O O Hf Hf Hf O O O O O O Hf O O Hf O O O O O O O O O O Hf O O Hf Hf O O O O O Ca O O O Ca Ca O Ca Ca Sn Sn O O O O Ca O", "tags": "000010011100010000011100110110011101101110000110110000111001101111001000221212122212212122222111211121122122221122122121122111222221111112111111111111111111111111", "positions_angstrom": [[8.664, 9.329, 6.43], [10.185, 8.838, 6.369], [7.684, 6.596, 6.283], [7.259, 2.282, 8.709], [7.762, 9.111, 11.762], [2.057, 10.131, 6.351], [5.978, 1.662, 7.916], [3.733, 3.497, 12.276], [8.712, 1.884, 19.636], [2.828, 2.392, 9.268], [9.453, 3.037, 5.437], [3.985, 9.291, 7.827], [4.941, 5.082, 6.457], [10.397, 10.405, 10.02], [10.035, 4.465, 7.686], [1.264, 8.725, 8.415], [8.048, 9.364, 7.95], [1.68, 3.224, 8.483], [7.469, 8.053, 8.75], [2.872, 6.238, 12.243], [3.663, 7.413, 9.938], [3.044, 7.651, 11.428], [6.226, 5.941, 5.94], [8.746, 0.332, 5.82], [5.297, 4.436, 9.432], [3.598, 4.931, 13.052], [8.416, 2.32, 7.594], [9.251, 0.939, 10.676], [4.169, 3.252, 9.496], [5.539, 1.998, 6.37], [4.389, 0.881, 6.099], [9.176, 5.351, 11.799], [10.154, 7.698, 10.634], [7.891, 1.242, 9.824], [3.386, 0.126, 7.141], [2.375, 1.874, 10.752], [0.468, 4.751, 10.152], [2.026, 5.938, 6.304], [8.734, 10.419, 11.898], [4.834, 9.862, 11.811], [6.787, 3.686, 9.322], [6.88, 1.986, 5.447], [7.811, 8.13, 5.682], [4.512, 8.522, 9.128], [0.859, 4.606, 8.6], [9.714, 2.487, 11.083], [3.103, 1.992, 12.197], [1.22, 8.806, 6.794], [10.264, 4.036, 11.439], [5.428, 5.36, 10.705], [9.922, 4.499, 6.057], [8.8, 5.603, 5.661], [1.813, 5.718, 7.905], [5.887, 7.891, 8.609], [9.727, 6.958, 12.076], [9.821, 2.24, 14.728], [5.014, 5.373, 13.682], [4.932, 5.23, 8.06], [3.539, 5.602, 5.838], [1.833, 8.707, 11.07], [3.974, 8.595, 12.411], [0.9, 5.006, 5.54], [4.817, 9.731, 10.211], [0.637, 8.903, 9.966], [7.653, 8.449, 10.294], [8.265, 7.733, 12.553], [4.967, 3.49, 6.146], [1.839, 7.519, 6.051], [0.092, 7.083, 13.394], [8.409, 1.913, 6.023], [7.998, 6.759, 7.898], [3.024, 1.074, 8.384], [6.274, 5.344, 22.038], [7.385, 3.594, 21.747], [4.594, 0.039, 19.299], [10.107, 0.092, 21.55], [8.504, 0.184, 17.83], [7.716, 1.845, 23.561], [8.75, 5.341, 19.689], [4.907, 1.842, 23.513], [10.106, 3.587, 21.545], [3.609, 0.091, 23.136], [3.096, 6.131, 16.723], [2.137, 0.091, 21.744], [7.387, 0.096, 21.748], [1.853, 9.001, 17.873], [1.022, 1.841, 22.026], [6.054, 5.341, 19.896], [1.024, 8.841, 22.029], [2.465, 8.842, 23.559], [2.464, 1.844, 23.552], [8.862, 3.592, 23.134], [1.024, 5.34, 22.028], [9.913, 3.601, 19.477], [8.592, 3.632, 17.833], [0.652, 0.168, 17.868], [6.274, 8.846, 22.036], [10.414, 4.781, 15.423], [9.948, 7.097, 19.404], [0.77, 5.377, 19.916], [4.858, 0.094, 21.553], [4.799, 7.119, 19.464], [2.06, 5.285, 18.172], [8.861, 0.094, 23.136], [7.718, 5.343, 23.563], [2.016, 1.918, 18.096], [10.159, 1.842, 23.506], [4.908, 5.343, 23.512], [2.136, 7.091, 21.745], [6.271, 1.845, 22.037], [3.215, 0.196, 17.637], [2.679, 4.62, 14.39], [3.61, 7.091, 23.137], [3.607, 3.591, 23.136], [9.849, 0.112, 19.434], [10.104, 7.09, 21.546], [4.908, 8.841, 23.509], [0.879, 7.091, 17.903], [2.465, 5.341, 23.558], [0.778, 3.65, 17.998], [5.976, 1.855, 19.834], [8.864, 7.092, 23.137], [7.718, 8.848, 23.563], [0.759, 1.84, 19.868], [4.63, 3.567, 19.418], [1.895, 2.098, 16.034], [4.856, 7.092, 21.553], [10.16, 5.34, 23.502], [4.856, 3.592, 21.554], [2.137, 3.593, 21.741], [10.16, 8.837, 23.505], [6.043, 7.041, 17.872], [0.752, 8.884, 19.835], [5.96, 8.846, 19.888], [3.322, 3.598, 17.814], [7.383, 8.836, 17.907], [8.628, 6.952, 17.765], [7.386, 7.095, 21.753], [7.247, 1.82, 18.156], [7.341, 5.366, 18.215], [3.495, 1.806, 19.58], [8.738, 8.816, 19.476], [5.987, 3.689, 17.896], [3.535, 5.474, 19.533], [7.476, 2.031, 16.084], [8.877, 0.312, 15.61], [2.17, 1.685, 13.472], [3.505, 8.634, 19.072], [6.003, 0.062, 17.883], [4.684, 4.745, 16.009], [8.922, 6.908, 15.491], [1.883, 8.88, 15.885], [2.871, 0.276, 15.262], [6.716, 5.708, 12.294], [1.109, 3.219, 14.536], [8.751, 3.596, 15.791], [7.466, 5.163, 15.885], [6.343, 9.587, 12.368], [4.282, 0.799, 12.33], [0.733, 3.932, 12.67], [1.751, 6.76, 15.002], [7.912, 8.825, 15.992]]}, "structure_after_r2SCAN": {"cell_angstrom": [10.5, 10.5, 29.0], "elements": "Si O Si Si Si O O O O Si O O Si O O O O O Si O O Si O O Si Si O Si O Si O O O O Si O O Si O Si O O O Si Si O Si Si Si O Si O O O Si O O O O O O O O Si O O O O O Si O O Hf O Hf O O O O O O Hf O O O Hf Hf O Hf O O Hf Hf Hf O O Hf O Hf O O Hf Hf Hf O Hf O O O Hf O O Hf Hf Hf O O O O O O Hf O O Hf O O O O O O O O O O Hf O O Hf Hf O O O O O Ca O O O Ca Ca O Ca Ca Sn Sn O O O O Ca O", "tags": "000010011100010000011100110110011101101110000110110000111001101111001000221212122212212122222111211121122122221122122121122111222221111112111111111111111111111111", "positions_angstrom": [[8.664, 9.329, 6.43], [10.185, 8.838, 6.369], [7.684, 6.596, 6.283], [7.259, 2.282, 8.709], [7.768, 9.142, 11.749], [2.057, 10.131, 6.351], [5.978, 1.662, 7.916], [3.783, 3.559, 12.218], [8.791, 2.134, 19.252], [2.853, 2.41, 9.24], [9.453, 3.037, 5.437], [3.985, 9.291, 7.827], [4.941, 5.082, 6.457], [10.387, 10.447, 9.995], [10.035, 4.465, 7.686], [1.264, 8.725, 8.415], [8.048, 9.364, 7.95], [1.68, 3.224, 8.483], [7.469, 8.053, 8.75], [2.836, 6.301, 12.166], [3.637, 7.439, 9.921], [3.018, 7.722, 11.4], [6.226, 5.941, 5.94], [8.746, 0.332, 5.82], [5.319, 4.449, 9.431], [3.602, 5.014, 12.952], [8.416, 2.32, 7.594], [9.257, 0.978, 10.674], [4.204, 3.25, 9.463], [5.539, 1.998, 6.37], [4.389, 0.881, 6.099], [9.2, 5.393, 11.798], [10.141, 7.729, 10.547], [7.882, 1.265, 9.84], [3.386, 0.126, 7.141], [2.392, 1.907, 10.707], [0.424, 4.822, 10.109], [2.026, 5.938, 6.304], [8.744, 10.455, 11.9], [4.841, 9.908, 11.785], [6.807, 3.702, 9.288], [6.88, 1.986, 5.447], [7.811, 8.13, 5.682], [4.512, 8.522, 9.128], [0.859, 4.606, 8.6], [9.716, 2.531, 11.069], [3.136, 2.063, 12.13], [1.22, 8.806, 6.794], [10.278, 4.084, 11.402], [5.475, 5.367, 10.699], [9.922, 4.499, 6.057], [8.8, 5.603, 5.661], [1.813, 5.718, 7.905], [5.887, 7.891, 8.609], [9.755, 7.006, 11.998], [9.825, 2.461, 14.407], [5.006, 5.515, 13.548], [4.932, 5.23, 8.06], [3.539, 5.602, 5.838], [1.813, 8.778, 11.048], [3.955, 8.66, 12.378], [0.9, 5.006, 5.54], [4.83, 9.748, 10.187], [0.626, 8.948, 9.94], [7.655, 8.48, 10.285], [8.299, 7.769, 12.524], [4.967, 3.49, 6.146], [1.839, 7.519, 6.051], [0.164, 7.229, 13.261], [8.409, 1.913, 6.023], [7.998, 6.759, 7.898], [3.024, 1.074, 8.384], [6.365, 5.603, 21.667], [7.476, 3.853, 21.376], [4.693, 0.275, 18.96], [10.198, 0.351, 21.179], [8.592, 0.432, 17.429], [7.807, 2.104, 23.19], [8.835, 5.592, 19.328], [4.998, 2.1, 23.142], [10.197, 3.846, 21.175], [3.7, 0.35, 22.765], [3.262, 6.458, 16.536], [2.228, 0.35, 21.373], [7.478, 0.355, 21.377], [1.944, 9.224, 17.574], [1.113, 2.1, 21.656], [6.156, 5.606, 19.529], [1.115, 9.1, 21.658], [2.556, 9.101, 23.188], [2.556, 2.103, 23.182], [8.953, 3.85, 22.763], [1.115, 5.599, 21.657], [9.984, 3.847, 19.11], [8.658, 3.889, 17.462], [0.752, 0.39, 17.547], [6.366, 9.104, 21.665], [10.458, 4.962, 15.173], [10.028, 7.346, 19.037], [0.851, 5.642, 19.552], [4.949, 0.353, 21.182], [4.869, 7.352, 19.093], [2.16, 5.518, 17.89], [8.952, 0.353, 22.765], [7.809, 5.601, 23.193], [2.104, 2.139, 17.82], [10.25, 2.101, 23.135], [4.999, 5.602, 23.141], [2.227, 7.35, 21.375], [6.362, 2.104, 21.666], [3.308, 0.412, 17.348], [2.723, 4.743, 14.309], [3.701, 7.349, 22.767], [3.698, 3.85, 22.766], [9.921, 0.357, 19.063], [10.196, 7.349, 21.175], [4.999, 9.1, 23.138], [0.946, 7.313, 17.526], [2.556, 5.6, 23.187], [0.873, 3.888, 17.664], [6.073, 2.103, 19.46], [8.955, 7.351, 22.766], [7.809, 9.107, 23.192], [0.829, 2.088, 19.518], [4.725, 3.805, 19.078], [1.964, 2.25, 15.803], [4.948, 7.351, 21.182], [10.251, 5.598, 23.132], [4.948, 3.851, 21.183], [2.228, 3.852, 21.37], [10.251, 9.096, 23.134], [6.117, 7.274, 17.493], [0.83, 9.111, 19.47], [6.057, 9.082, 19.499], [3.404, 3.846, 17.496], [7.449, 9.08, 17.553], [8.694, 7.208, 17.408], [7.477, 7.354, 21.382], [7.322, 2.054, 17.786], [7.424, 5.624, 17.879], [3.596, 2.048, 19.267], [8.82, 9.072, 19.102], [6.074, 3.955, 17.548], [3.625, 5.696, 19.254], [7.467, 2.291, 15.712], [8.837, 0.536, 15.178], [2.154, 1.769, 13.343], [3.584, 8.872, 18.777], [6.083, 0.311, 17.52], [4.797, 5.02, 15.802], [8.993, 7.161, 15.156], [1.985, 9.093, 15.592], [3.01, 0.443, 15.025], [6.762, 5.741, 12.332], [1.143, 3.379, 14.396], [8.761, 3.837, 15.433], [7.512, 5.408, 15.427], [6.348, 9.621, 12.34], [4.318, 0.865, 12.278], [0.875, 4.032, 12.51], [1.847, 6.973, 14.848], [7.928, 9.059, 15.624]]}, "run_times": ["melt and quench of 2 cells with the learned potential PET-MAD, 64 runs (162 atoms): 1,901 to 6,134 s each on 4 vCPUs (AMD EPYC, Intel Xeon).", "r²SCAN relaxation, 128 runs (162 atoms): 123 to 1,045 s each on 16 vCPUs (AMD EPYC, Intel Xeon).", "HSE06 single point, 4 runs (162 atoms): 644 to 1,051 s each on 16 vCPUs (Intel Xeon)."]}